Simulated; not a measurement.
{"material": "amorphous SiO₂/largely crystalline HfO₂ with an oxide layer of 75% La and 25% Sm", "family": "dipole layers between amorphous silica and largely crystalline hafnia", "design": {"dopant": "La", "codopant": "Sm", "share": 25}, "added_cations_1e14_per_cm2": {"La": 5.44, "Sm": 1.81}, "method": "Learned potentials made this structure. NEP89 quenched the two films, and PET-MAD relaxed them, and then, with every mass set to 25 u, melted the middle of the stack at 5000 K, held it at 3200 K for 4.5 ps, cooled it to 1400 K in 9 ps and then to 100 K, and relaxed it. r²SCAN in our DFT code at 500 eV (PAW, Γ point, dipole correction) then relaxed it for up to 12 steps, towards 0.12 eV/Å. Atoms tagged 0 stayed where the potentials put them, and those tagged 2 moved as one body. The undoped stacks' and crystalline oxides' values were calculated beforehand in our DFT code, with the same PAW files. A threshold shift is the vacuum step of a blank, which is the same stack with a layer of HfO₂, less this stack's. The learned potential is poor for open 4f shells, so it melted Y in place of Sm, and only the DFT relaxation tells the two apart. There Sm is trivalent, with its 4f electrons held in the core, so their levels are left out of the gap.", "check_against_measurements": "This method missed its check: for six elements, differences between mean shifts were 0.32 V off, where 0.25 was allowed and predicting no change gives 0.44. That supports a large change's direction, and not its size. The other quantities are unchecked. No measured shift was compared for Sm.", "limits": "There is no silicon channel, gate metal or fixed charge, and the layer was put at the interface by hand. The potentials have no explicit long-range electrostatics. PET-MAD's energies favour large dipoles more than r²SCAN's do, so it probably exaggerates differences between layers. The slab's free faces can set its gap. The melt's height is fixed by an assumed volume for each oxide, which the added thickness mostly repeats.", "note": "This is one small glass. Its step scatters from glass to glass by 0.6 to 1.2 V, depending on the layer, so only the mean of many is a prediction. A state's shares are as our DFT code divides it among the atoms, and another division would give other shares.", "caution": "Some of these results are doubtful; see the notes after them.", "zero_of_the_shifts": "The blank only adds HfO₂ to HfO₂, which should shift nothing, yet its vacuum step lies 0.26 ± 0.05 V from that of the stack with no layer, for an unknown cause. So the zero of these shifts is unsure by about that much, and those from the blank were mostly more negative than the measured ones.", "threshold_shift_of_all_cells_V": {"mean": -0.629, "standard_error": 0.072, "cells": 127, "mean_from_the_stack_with_no_layer": -0.373}, "r2SCAN": {"vacuum_step_hafnia_less_silica_eV": -0.672, "slab_gap_eV": 4.234, "highest_filled_state_shares": {"Si": 0.0, "O": 0.96, "Hf": 0.04, "La": 0.0, "Sm": 0.0}, "lowest_empty_state_shares": {"Si": 0.02, "O": 0.31, "Hf": 0.05, "La": 0.61, "Sm": 0.01}, "threshold_shift_V": -0.808, "largest_force_left_eV_per_angstrom": 0.106, "dopants": {"La": {"effective_coordination_number": 5.12, "oxygen_bond_angstrom": 2.411, "share_of_its_oxygens_on_Si": 0.67, "share_of_its_oxygens_on_Hf": 0.37}, "Sm": {"effective_coordination_number": 5.5, "oxygen_bond_angstrom": 2.333, "share_of_its_oxygens_on_Si": 0.45, "share_of_its_oxygens_on_Hf": 0.55}}, "Si_O_Si_bridges": 41, "oxygens_on_one_Si": 14, "O_O_bonds": 0}, "structure_from_the_learned_potentials": {"cell_angstrom": [10.5, 10.5, 30.0], "elements": "Si O Si O O O O O O Si O O Si O O O Si O O O Si O O O Si O O O O O Si O Si Si Si Si Si Si O O O O O Si Si O O O Si O O Si O Si Si O O Si O Si O O O O Si O O O O O Si O O Hf O O O O O O O O Hf Hf O Hf O O Hf O O O O O O O O O Hf Hf Hf Hf Hf Hf Hf O Hf O O O O O Hf Hf Hf Hf O O O Hf O O O Hf O O O Hf O O O O O Hf Hf O O O O Hf O Hf O O O O La O O La O O Sm O O La O La O La O La Sm O", "tags": "00101001100001000111111100000101000011100011011011010110011001000110111021122122111211212121211222121211122111121121221122221122221212211212122111111111111111111111", "positions_angstrom": [[4.132, 8.754, 6.148], [2.688, 8.373, 5.447], [9.248, 10.475, 12.9], [7.721, 10.191, 6.51], [7.067, 7.585, 12.65], [3.812, 10.216, 6.756], [1.936, 1.716, 6.267], [4.508, 2.177, 10.515], [2.975, 10.434, 10.85], [5.612, 3.394, 6.86], [0.353, 2.418, 8.357], [10.269, 0.332, 6.863], [8.254, 7.881, 8.684], [9.487, 2.947, 10.554], [8.756, 3.938, 8.119], [3.432, 5.638, 8.567], [9.342, 2.672, 8.95], [0.775, 4.05, 14.14], [0.594, 7.092, 16.056], [6.971, 3.003, 10.773], [4.082, 9.223, 10.576], [4.836, 6.345, 12.878], [5.456, 3.849, 13.379], [1.521, 6.226, 10.281], [0.407, 1.832, 6.818], [3.043, 1.366, 8.536], [9.001, 9.326, 8.667], [4.945, 4.82, 6.437], [0.233, 7.231, 5.768], [9.087, 9.188, 11.907], [9.237, 6.753, 6.207], [3.542, 7.885, 9.943], [8.638, 3.799, 6.492], [2.546, 6.866, 9.192], [3.883, 5.871, 7.012], [1.753, 7.31, 6.294], [9.618, 6.476, 16.35], [4.5, 4.753, 12.483], [2.398, 1.984, 13.81], [9.83, 2.774, 5.991], [2.514, 5.866, 6.116], [5.71, 3.415, 8.465], [8.604, 3.683, 12.877], [1.312, 0.805, 14.144], [7.04, 8.724, 6.29], [4.886, 8.88, 11.91], [0.269, 0.574, 12.887], [8.46, 1.379, 8.472], [5.537, 3.351, 10.096], [8.287, 1.141, 12.233], [4.424, 7.41, 7.036], [8.448, 7.724, 11.739], [5.634, 8.903, 5.486], [5.471, 7.856, 12.976], [8.265, 2.662, 11.69], [9.16, 6.843, 7.83], [8.917, 5.226, 5.779], [3.846, 0.896, 9.835], [8.004, 7.436, 10.2], [3.354, 1.25, 6.968], [6.888, 8.104, 7.812], [9.345, 6.508, 12.26], [7.098, 3.296, 6.195], [4.581, 2.198, 6.456], [8.854, 0.055, 7.622], [3.043, 3.907, 15.617], [4.908, 4.64, 10.889], [1.863, 7.658, 7.914], [5.398, 8.482, 14.433], [4.951, 10.189, 9.557], [2.327, 3.585, 14.21], [8.114, 7.74, 5.544], [9.208, 1.558, 24.499], [8.081, 1.416, 18.559], [7.716, 4.865, 20.941], [6.398, 1.555, 24.549], [9.208, 5.06, 24.497], [7.919, 9.008, 20.762], [1.468, 3.306, 22.738], [3.964, 8.556, 24.5], [5.671, 8.131, 20.0], [6.646, 1.475, 20.807], [2.195, 9.371, 19.418], [0.003, 10.304, 24.126], [2.182, 9.359, 17.422], [6.345, 3.446, 20.483], [3.959, 1.562, 24.495], [4.907, 2.919, 18.99], [7.836, 1.557, 23.026], [4.038, 5.78, 18.586], [4.0, 6.805, 22.54], [0.896, 0.383, 19.49], [9.214, 8.558, 24.5], [9.294, 1.558, 20.324], [3.681, 6.97, 16.253], [3.956, 5.06, 24.501], [6.398, 5.056, 24.55], [3.993, 3.313, 22.54], [8.672, 5.119, 19.173], [5.253, 6.806, 24.126], [7.58, 8.192, 18.82], [2.587, 5.058, 23.024], [3.321, 3.734, 19.927], [0.615, 6.594, 20.527], [4.291, 6.73, 20.456], [6.719, 3.307, 22.737], [0.005, 6.807, 24.122], [7.533, 3.368, 18.823], [1.585, 7.148, 18.92], [9.923, 2.258, 17.91], [2.445, 5.395, 20.887], [9.245, 3.305, 22.543], [5.398, 6.378, 17.161], [0.54, 2.523, 19.605], [7.835, 5.057, 23.026], [5.605, 10.204, 20.39], [9.248, 10.305, 22.542], [1.149, 5.057, 24.547], [9.064, 9.888, 18.475], [9.702, 10.038, 20.486], [1.148, 1.556, 24.553], [6.405, 8.558, 24.552], [6.722, 10.306, 22.734], [5.248, 3.307, 24.124], [7.009, 6.216, 18.525], [8.989, 5.614, 15.137], [6.724, 6.808, 22.739], [5.256, 10.305, 24.124], [1.472, 10.307, 22.738], [3.998, 10.303, 22.543], [0.547, 8.635, 20.791], [9.248, 6.808, 22.54], [3.883, 10.435, 19.584], [2.591, 8.558, 23.026], [2.584, 1.557, 23.027], [3.031, 8.26, 20.925], [6.083, 4.908, 16.025], [1.474, 6.808, 22.732], [10.418, 4.558, 20.098], [10.499, 3.305, 24.126], [2.284, 2.239, 20.695], [7.84, 8.557, 23.027], [1.155, 8.555, 24.549], [5.0, 4.872, 20.817], [1.95, 9.893, 14.614], [1.959, 3.711, 18.477], [9.599, 3.144, 15.806], [8.735, 7.77, 16.848], [0.402, 1.273, 15.42], [5.043, 2.728, 16.566], [6.08, 8.258, 17.193], [9.272, 7.002, 19.565], [3.635, 9.163, 15.797], [4.889, 0.527, 15.95], [2.923, 4.44, 12.851], [0.428, 4.987, 11.852], [9.858, 5.208, 17.401], [7.189, 5.315, 13.878], [8.81, 10.052, 14.392], [6.903, 9.968, 15.823], [7.576, 1.698, 16.584], [0.106, 9.515, 16.482], [2.094, 5.793, 17.228], [6.636, 10.384, 18.669]]}, "structure_after_r2SCAN": {"cell_angstrom": [10.5, 10.5, 30.0], "elements": "Si O Si O O O O O O Si O O Si O O O Si O O O Si O O O Si O O O O O Si O Si Si Si Si Si Si O O O O O Si Si O O O Si O O Si O Si Si O O Si O Si O O O O Si O O O O O Si O O Hf O O O O O O O O Hf Hf O Hf O O Hf O O O O O O O O O Hf Hf Hf Hf Hf Hf Hf O Hf O O O O O Hf Hf Hf Hf O O O Hf O O O Hf O O O Hf O O O O O Hf Hf O O O O Hf O Hf O O O O La O O La O O Sm O O La O La O La O La Sm O", "tags": "00101001100001000111111100000101000011100011011011010110011001000110111021122122111211212121211222121211122111121121221122221122221212211212122111111111111111111111", "positions_angstrom": [[4.132, 8.754, 6.148], [2.688, 8.373, 5.447], [9.454, 10.456, 12.712], [7.721, 10.191, 6.51], [7.318, 7.643, 12.634], [3.812, 10.216, 6.756], [1.936, 1.716, 6.267], [4.544, 2.193, 10.505], [3.095, 10.418, 10.863], [5.612, 3.394, 6.86], [0.353, 2.418, 8.357], [10.269, 0.332, 6.863], [8.254, 7.881, 8.684], [9.525, 2.946, 10.54], [8.756, 3.938, 8.119], [3.432, 5.638, 8.567], [9.342, 2.672, 8.95], [0.976, 4.177, 14.041], [0.872, 7.317, 15.769], [7.027, 2.962, 10.766], [4.186, 9.221, 10.483], [5.066, 6.43, 12.79], [5.589, 3.916, 13.293], [1.517, 6.235, 10.247], [0.407, 1.832, 6.818], [3.043, 1.366, 8.536], [9.001, 9.326, 8.667], [4.945, 4.82, 6.437], [0.233, 7.231, 5.768], [9.397, 9.106, 11.781], [9.237, 6.753, 6.207], [3.552, 7.89, 9.924], [8.638, 3.799, 6.492], [2.546, 6.866, 9.192], [3.883, 5.871, 7.012], [1.753, 7.31, 6.294], [9.917, 6.686, 16.121], [4.67, 4.855, 12.403], [2.538, 2.115, 13.514], [9.83, 2.774, 5.991], [2.514, 5.866, 6.116], [5.71, 3.415, 8.465], [8.684, 3.515, 12.921], [1.448, 0.941, 13.867], [7.04, 8.724, 6.29], [5.163, 8.871, 11.693], [0.407, 0.699, 12.61], [8.46, 1.379, 8.472], [5.6, 3.346, 10.092], [8.362, 1.007, 12.041], [4.424, 7.41, 7.036], [8.639, 7.694, 11.661], [5.634, 8.903, 5.486], [5.72, 7.937, 12.852], [8.323, 2.58, 11.67], [9.16, 6.843, 7.83], [8.917, 5.226, 5.779], [3.889, 0.911, 9.82], [8.014, 7.427, 10.183], [3.354, 1.25, 6.968], [6.888, 8.104, 7.812], [9.44, 6.39, 12.105], [7.098, 3.296, 6.195], [4.581, 2.198, 6.456], [8.854, 0.055, 7.622], [3.272, 3.957, 15.425], [5.044, 4.696, 10.809], [1.863, 7.658, 7.914], [5.651, 8.665, 14.249], [4.974, 10.217, 9.425], [2.518, 3.674, 14.043], [8.114, 7.74, 5.544], [9.618, 1.793, 24.288], [8.394, 1.614, 18.424], [8.117, 5.104, 20.739], [6.809, 1.79, 24.339], [9.619, 5.295, 24.286], [8.29, 9.222, 20.578], [1.879, 3.542, 22.527], [4.374, 8.791, 24.29], [6.037, 8.337, 19.807], [7.013, 1.69, 20.53], [2.54, 9.591, 19.217], [0.413, 10.54, 23.915], [2.413, 9.575, 17.231], [6.74, 3.689, 20.288], [4.369, 1.798, 24.284], [5.285, 3.136, 18.822], [8.246, 1.792, 22.816], [4.391, 5.97, 18.406], [4.41, 7.041, 22.33], [1.257, 0.608, 19.309], [9.625, 8.794, 24.289], [9.652, 1.767, 20.163], [4.033, 7.103, 16.038], [4.366, 5.295, 24.29], [6.808, 5.291, 24.34], [4.404, 3.549, 22.33], [9.065, 5.341, 18.976], [5.663, 7.042, 23.915], [7.934, 8.375, 18.642], [2.998, 5.293, 22.814], [3.701, 3.934, 19.761], [0.991, 6.827, 20.349], [4.642, 6.943, 20.253], [7.129, 3.542, 22.526], [0.416, 7.042, 23.911], [7.932, 3.6, 18.632], [1.964, 7.372, 18.748], [10.261, 2.429, 17.737], [2.832, 5.615, 20.688], [9.655, 3.541, 22.332], [5.732, 6.548, 16.996], [0.913, 2.71, 19.412], [8.246, 5.292, 22.815], [5.949, 10.399, 20.181], [9.658, 10.54, 22.331], [1.559, 5.293, 24.337], [9.408, 10.099, 18.299], [10.068, 10.248, 20.289], [1.559, 1.791, 24.343], [6.815, 8.794, 24.341], [7.132, 10.541, 22.523], [5.658, 3.542, 23.913], [7.38, 6.402, 18.329], [9.187, 5.82, 14.972], [7.134, 7.043, 22.529], [5.666, 10.54, 23.914], [1.882, 10.542, 22.527], [4.409, 10.539, 22.332], [0.93, 8.866, 20.613], [9.659, 7.044, 22.329], [4.245, 10.629, 19.335], [3.001, 8.793, 22.816], [2.995, 1.793, 22.816], [3.417, 8.494, 20.721], [6.362, 5.029, 15.88], [1.885, 7.044, 22.521], [10.814, 4.778, 19.87], [10.909, 3.541, 23.916], [2.667, 2.428, 20.524], [8.25, 8.792, 22.817], [1.565, 8.791, 24.338], [5.391, 5.104, 20.619], [2.09, 10.039, 14.332], [2.357, 3.843, 18.297], [9.789, 3.3, 15.663], [9.064, 7.968, 16.688], [0.566, 1.436, 15.144], [5.26, 2.886, 16.401], [6.417, 8.421, 17.013], [9.65, 7.223, 19.379], [3.837, 9.339, 15.537], [5.147, 0.722, 15.738], [3.086, 4.577, 12.719], [0.552, 4.901, 11.767], [10.237, 5.431, 17.173], [7.386, 5.352, 13.749], [9.082, 10.074, 14.225], [7.155, 10.149, 15.677], [7.882, 1.854, 16.437], [0.33, 9.723, 16.29], [2.365, 5.936, 17.012], [6.981, 10.55, 18.464]]}, "notes_on_the_results": {"known_limit": "Where our DFT code holds a lanthanide's 4f shell in the core, it uses pslibrary's PAW files with an added f projector. That projector was set by agreement with VASP, so a repeat in VASP isn't wholly independent. "}, "run_times": ["melt and quench of 2 cells with the learned potential PET-MAD, 64 runs (164 atoms): 2,258 to 6,462 s each on 4 vCPUs (AMD EPYC, Intel Xeon).", "r²SCAN relaxation in our DFT code, 128 runs (164 atoms): 135 to 974 s each on 16 vCPUs (AMD EPYC, Intel Xeon).", "HSE06 single point in our DFT code, 4 runs (164 atoms): 419 to 680 s each on 16 vCPUs (AMD EPYC, Intel Xeon)."]}